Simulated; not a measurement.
{"material": "monolayer MoSSe (S side down) on TiSe₂", "family": "contacts to monolayer semiconductors", "design": {"channel": "S-down-MoSSe", "contact": "TiSe2", "face": null}, "system": "monolayer MoSSe (S side down) on TiSe₂", "channel": "MoSSe (S side down)", "contact": "TiSe₂", "contact_structure": "1T", "contact_face": "(0001)", "method": "One unstrained sheet on a slab of the contact, relaxed in r²SCAN+rVV10 by our DFT code, with 0.1 eV of Gaussian smearing, from a structure that the learned potential PET-MAD had chosen and relaxed. The free sheet's HSE06 band edges, with spin–orbit shifts from r²SCAN in VASP, are placed by the electrostatic potential at the sheet's innermost atoms. The values are the cells' weighted mean.", "check_against_measurements": {"summary": "Against published spectra of 18 monolayers on clean conductors (such as those of Bruix et al.), hole barriers were 0.20 eV off (root mean square, and 0.64 at worst), and the change from one channel to another 0.13 eV off, while three monolayer transistors' electron barriers (Xing et al. and Liu et al.) were 0.16 to 0.63 eV under the calculated ones. The change from one contact to another is much less sure: in those spectra it was 0.23 eV off, no better than predicting no change (0.20), and in devices, mostly of thicker flakes that were calculated as one sheet, it was 0.34 eV off against 0.42, a gain that rests on one laboratory's series, with only 5 of 14 large calculated changes measured at half their size or more. One more measured contact gave no result, as its relaxation didn't settle. A later comparison, with one spectrum each of MoSSe, WSSe, PtTe₂, phosphorene, arsenene and PbI₂ (such as that of Sakano et al.), was worse: their hole barriers were 0.38 eV off (0.73 for phosphorene), and a change of channel 0.41 eV, against 0.73 for predicting none. Beyond those, only the dichalcogenides of Mo and W, PtSe₂, InSe and GaSe were compared. The other properties, the metallic compounds and most of the other contacts weren't.", "properties": {"electron barrier": {"bar": "missed, with an error of 0.23 eV in a change of contact in spectra, against 0.20 for predicting no change, though it met the bar in devices and, over all the spectra, for a change of channel", "least_change_taken_as_resolved": "0.45 eV"}, "hole barrier": {"bar": "missed, with an error of 0.23 eV in a change of contact in spectra, against 0.20 for predicting no change, though it met the bar in devices and, over all the spectra, for a change of channel", "least_change_taken_as_resolved": "0.45 eV"}}, "failed": {"a barrier's change between two contacts, against spectra": "an error in a change of 0.23 eV, against a bar of 0.40 and 0.20 for predicting no change, though it beat that against devices"}}, "limits": "This is an ideal, clean and static contact to an undoped sheet, unlike a metal that is evaporated straight onto one. The free sheet's edges are moved rigidly, which leaves out the contact's screening of the gap and the mixing of their states. Barriers read from transistors can be far lower. Only pure Fe, Co and Ni have spin, and no charge density wave is looked for, though a contact's free top layer can relax into one. The sheet can shift one thin slab's work function by up to about 0.3 eV.", "notes": ["its edges are moved with the potential at its middle, so once carriers enter a band that lies on one side, the barriers can be off by about 0.3 eV"], "definitions": "The electron barrier is the sheet's conduction edge less the Fermi level, and the hole barrier the Fermi level less its valence edge. The spacing is between the two facing planes of atoms. The work of separation parts the two without letting either relax.", "free_sheet": {"structure": "Janus 2H", "lattice_A": [3.237, 3.237], "ionisation_energy_eV": 6.376, "electron_affinity_eV": 4.429}, "values": {"electron_barrier_eV": 1.022, "hole_barrier_eV": 0.925, "work_function_of_slab_underside_eV": 5.519, "vacuum_level_change_on_adding_sheet_eV": -0.802, "rigid_work_of_separation_J_per_m2": 0.279, "spacing_between_outer_planes_A": 3.36}, "cells": [{"contact_thickness": "2 layers", "contact_strains": [0.0131, 0.0131], "area_A2": 145.16, "weight": 0.272, "values": {"electron_barrier_eV": 1.059, "hole_barrier_eV": 0.888, "work_function_of_slab_underside_eV": 5.563, "vacuum_level_change_on_adding_sheet_eV": -0.81, "rigid_work_of_separation_J_per_m2": 0.276, "spacing_between_outer_planes_A": 3.359}, "largest_force_eV_per_A": 0.009, "structure_from_learned_potential": {"cell_A": [[12.947, 0.0, 0.0], [-6.473, 11.212, 0.0], [0.0, 0.0, 29.732]], "symbols": ["Mo", "S", "Se", "Mo", "S", "Se", "Mo", "S", "Se", "Mo", "S", "Se", "Mo", "S", "Se", "Mo", "S", "Se", "Mo", "S", "Se", "Mo", "S", "Se", "Mo", "S", "Se", "Mo", "S", "Se", "Mo", "S", "Se", "Mo", "S", "Se", "Mo", "S", "Se", "Mo", "S", "Se", "Mo", "S", "Se", "Mo", "S", "Se", "Se", "Se", "Se", "Se", "Se", "Se", "Se", "Se", "Se", "Se", "Se", "Se", "Se", "Ti", "Ti", "Ti", "Ti", "Ti", "Ti", "Ti", "Ti", "Ti", "Ti", "Ti", "Ti", "Ti", "Se", "Se", "Se", "Se", "Se", "Se", "Se", "Se", "Se", "Se", "Se", "Se", "Se", "Se", "Se", "Se", "Se", "Se", "Se", "Se", "Se", "Se", "Se", "Se", "Se", "Se", "Ti", "Ti", "Ti", "Ti", "Ti", "Ti", "Ti", "Ti", "Ti", "Ti", "Ti", "Ti", "Ti", "Se", "Se", "Se", "Se", "Se", "Se", "Se", "Se", "Se", "Se", "Se", "Se", "Se"], "positions_A": [[1.138, 4.74, 21.029], [1.129, 6.613, 19.513], [1.142, 6.604, 22.72], [-0.481, 7.546, 21.047], [-0.475, 9.415, 19.529], [-0.474, 9.415, 22.732], [-2.091, 10.354, 21.048], [-2.079, 12.217, 19.513], [-2.091, 12.228, 22.721], [-3.709, 13.155, 21.029], [-3.712, 15.021, 19.497], [-3.711, 15.023, 22.708], [4.381, 4.742, 21.024], [4.374, 6.61, 19.496], [4.382, 6.608, 22.71], [2.758, 7.539, 21.035], [2.755, 9.404, 19.511], [2.768, 9.409, 22.719], [1.146, 10.344, 21.045], [1.15, 12.206, 19.511], [1.151, 12.221, 22.719], [-0.467, 13.153, 21.036], [-0.468, 15.018, 19.496], [-0.472, 15.026, 22.71], [7.616, 4.746, 21.025], [7.618, 6.622, 19.497], [7.61, 6.613, 22.711], [5.995, 7.547, 21.025], [6.0, 9.418, 19.497], [5.998, 9.415, 22.708], [4.379, 10.346, 21.028], [4.381, 12.212, 19.494], [4.384, 12.217, 22.707], [2.765, 13.15, 21.028], [2.762, 15.022, 19.497], [2.759, 15.022, 22.708], [10.849, 4.745, 21.029], [10.846, 6.625, 19.515], [10.844, 6.61, 22.722], [9.23, 7.553, 21.038], [9.243, 9.428, 19.515], [9.228, 9.422, 22.722], [7.616, 10.355, 21.03], [7.624, 12.224, 19.496], [7.615, 12.224, 22.708], [5.998, 13.153, 21.022], [5.991, 15.026, 19.496], [5.994, 15.018, 22.708], [-0.004, 0.003, 16.089], [3.475, 0.859, 16.082], [1.0, 3.45, 16.09], [-1.48, 6.036, 16.081], [-3.982, 8.617, 16.081], [6.963, 1.734, 16.085], [4.478, 4.318, 16.097], [2.002, 6.912, 16.083], [-0.498, 9.493, 16.067], [10.461, 2.595, 16.09], [7.971, 5.173, 16.096], [5.482, 7.769, 16.097], [2.987, 10.368, 16.083], [1.5, 1.417, 14.583], [4.986, 2.283, 14.586], [2.503, 4.867, 14.588], [0.015, 7.455, 14.578], [-2.487, 10.042, 14.577], [8.475, 3.148, 14.587], [5.985, 5.731, 14.595], [3.498, 8.321, 14.586], [1.006, 10.912, 14.578], [-0.982, 4.005, 14.583], [-3.475, 6.591, 14.585], [6.976, 9.179, 14.586], [10.964, 0.561, 14.583], [-0.496, 2.015, 13.073], [2.987, 2.88, 13.078], [0.504, 5.462, 13.075], [-1.991, 8.047, 13.074], [-4.485, 10.638, 13.074], [6.472, 3.743, 13.082], [3.99, 6.329, 13.082], [1.502, 8.918, 13.074], [5.475, 0.295, 13.075], [9.961, 4.599, 13.077], [7.47, 7.185, 13.082], [4.984, 9.779, 13.077], [8.966, 1.158, 13.075], [0.0, 0.0, 10.013], [3.486, 0.862, 10.013], [0.996, 3.45, 10.013], [-1.494, 6.037, 10.013], [-3.984, 8.625, 10.013], [6.971, 1.725, 10.013], [4.482, 4.312, 10.013], [1.992, 6.9, 10.013], [-0.498, 9.487, 10.013], [10.457, 2.587, 10.013], [7.967, 5.175, 10.013], [5.477, 7.762, 10.013], [2.988, 10.35, 10.013], [1.494, 1.437, 8.504], [4.98, 2.3, 8.504], [2.49, 4.887, 8.504], [0.0, 7.475, 8.504], [-2.49, 10.062, 8.504], [8.465, 3.162, 8.504], [5.975, 5.75, 8.504], [3.486, 8.337, 8.504], [0.996, 10.925, 8.504], [-0.996, 4.025, 8.504], [-3.486, 6.612, 8.504], [6.971, 9.2, 8.504], [10.955, 0.575, 8.504], [-0.498, 2.012, 7.0], [2.988, 2.875, 7.0], [0.498, 5.462, 7.0], [-1.992, 8.05, 7.0], [-4.482, 10.637, 7.0], [6.473, 3.737, 7.0], [3.984, 6.325, 7.0], [1.494, 8.912, 7.0], [5.477, 0.288, 7.0], [9.959, 4.6, 7.0], [7.469, 7.187, 7.0], [4.98, 9.775, 7.0], [8.963, 1.15, 7.0]]}, "structure_after_dft": {"cell_A": [[12.947, 0.0, 0.0], [-6.473, 11.212, 0.0], [0.0, 0.0, 29.732]], "symbols": ["Mo", "S", "Se", "Mo", "S", "Se", "Mo", "S", "Se", "Mo", "S", "Se", "Mo", "S", "Se", "Mo", "S", "Se", "Mo", "S", "Se", "Mo", "S", "Se", "Mo", "S", "Se", "Mo", "S", "Se", "Mo", "S", "Se", "Mo", "S", "Se", "Mo", "S", "Se", "Mo", "S", "Se", "Mo", "S", "Se", "Mo", "S", "Se", "Se", "Se", "Se", "Se", "Se", "Se", "Se", "Se", "Se", "Se", "Se", "Se", "Se", "Ti", "Ti", "Ti", "Ti", "Ti", "Ti", "Ti", "Ti", "Ti", "Ti", "Ti", "Ti", "Ti", "Se", "Se", "Se", "Se", "Se", "Se", "Se", "Se", "Se", "Se", "Se", "Se", "Se", "Se", "Se", "Se", "Se", "Se", "Se", "Se", "Se", "Se", "Se", "Se", "Se", "Se", "Ti", "Ti", "Ti", "Ti", "Ti", "Ti", "Ti", "Ti", "Ti", "Ti", "Ti", "Ti", "Ti", "Se", "Se", "Se", "Se", "Se", "Se", "Se", "Se", "Se", "Se", "Se", "Se", "Se"], "positions_A": [[1.141, 4.741, 20.982], [1.128, 6.614, 19.475], [1.145, 6.602, 22.685], [-0.479, 7.548, 21.008], [-0.474, 9.415, 19.496], [-0.472, 9.417, 22.702], [-2.089, 10.356, 21.008], [-2.076, 12.216, 19.474], [-2.088, 12.232, 22.685], [-3.705, 13.155, 20.982], [-3.711, 15.021, 19.453], [-3.708, 15.023, 22.668], [4.383, 4.742, 20.975], [4.372, 6.611, 19.452], [4.384, 6.607, 22.669], [2.758, 7.54, 20.99], [2.753, 9.404, 19.472], [2.772, 9.409, 22.683], [1.148, 10.346, 21.005], [1.152, 12.205, 19.472], [1.155, 12.225, 22.683], [-0.464, 13.155, 20.99], [-0.466, 15.018, 19.452], [-0.47, 15.029, 22.669], [7.619, 4.75, 20.976], [7.619, 6.626, 19.455], [7.609, 6.616, 22.671], [5.995, 7.549, 20.976], [5.999, 9.42, 19.453], [5.998, 9.416, 22.668], [4.38, 10.348, 20.98], [4.38, 12.213, 19.451], [4.386, 12.219, 22.667], [2.768, 13.154, 20.98], [2.764, 15.026, 19.453], [2.76, 15.025, 22.668], [10.851, 4.749, 20.983], [10.848, 6.63, 19.477], [10.843, 6.611, 22.687], [9.231, 7.557, 20.994], [9.246, 9.43, 19.477], [9.227, 9.424, 22.687], [7.617, 10.357, 20.983], [7.626, 12.224, 19.453], [7.616, 12.226, 22.668], [6.0, 13.155, 20.972], [5.992, 15.029, 19.453], [5.996, 15.019, 22.669], [-0.002, -0.001, 16.108], [3.473, 0.855, 16.099], [1.0, 3.445, 16.109], [-1.478, 6.027, 16.097], [-3.982, 8.611, 16.099], [6.964, 1.73, 16.104], [4.479, 4.312, 16.121], [2.005, 6.907, 16.102], [-0.496, 9.488, 16.082], [10.463, 2.588, 16.109], [7.973, 5.167, 16.118], [5.483, 7.765, 16.119], [2.991, 10.365, 16.1], [1.493, 1.432, 14.597], [4.979, 2.299, 14.606], [2.497, 4.882, 14.606], [0.008, 7.47, 14.596], [-2.492, 10.057, 14.596], [8.469, 3.165, 14.605], [5.978, 5.748, 14.617], [3.49, 8.339, 14.604], [0.999, 10.929, 14.596], [-0.988, 4.02, 14.596], [-3.481, 6.606, 14.603], [6.969, 9.196, 14.604], [10.957, 0.578, 14.596], [-0.495, 2.011, 13.091], [2.988, 2.878, 13.099], [0.507, 5.459, 13.095], [-1.99, 8.042, 13.095], [-4.484, 10.633, 13.094], [6.472, 3.74, 13.106], [3.992, 6.325, 13.106], [1.503, 8.914, 13.095], [5.475, 0.292, 13.096], [9.96, 4.594, 13.098], [7.469, 7.179, 13.105], [4.985, 9.773, 13.097], [8.964, 1.155, 13.095], [0.0, 0.0, 10.044], [3.486, 0.862, 10.044], [0.996, 3.45, 10.044], [-1.494, 6.037, 10.044], [-3.984, 8.625, 10.044], [6.971, 1.725, 10.044], [4.482, 4.312, 10.044], [1.992, 6.9, 10.044], [-0.498, 9.487, 10.044], [10.457, 2.587, 10.044], [7.967, 5.175, 10.044], [5.477, 7.762, 10.044], [2.988, 10.35, 10.044], [1.494, 1.437, 8.544], [4.98, 2.3, 8.544], [2.49, 4.887, 8.544], [0.0, 7.475, 8.544], [-2.49, 10.062, 8.544], [8.465, 3.162, 8.544], [5.975, 5.75, 8.544], [3.486, 8.337, 8.544], [0.996, 10.925, 8.544], [-0.996, 4.025, 8.544], [-3.486, 6.612, 8.544], [6.971, 9.2, 8.544], [10.955, 0.575, 8.544], [-0.498, 2.012, 7.036], [2.988, 2.875, 7.036], [0.498, 5.462, 7.036], [-1.992, 8.05, 7.036], [-4.482, 10.637, 7.036], [6.473, 3.737, 7.036], [3.984, 6.325, 7.036], [1.494, 8.912, 7.036], [5.477, 0.288, 7.036], [9.959, 4.6, 7.036], [7.469, 7.187, 7.036], [4.98, 9.775, 7.036], [8.963, 1.15, 7.036]]}}, {"contact_thickness": "2 layers", "contact_strains": [-0.0049, -0.0049], "area_A2": 172.38, "weight": 0.728, "values": {"electron_barrier_eV": 1.008, "hole_barrier_eV": 0.939, "work_function_of_slab_underside_eV": 5.502, "vacuum_level_change_on_adding_sheet_eV": -0.799, "rigid_work_of_separation_J_per_m2": 0.281, "spacing_between_outer_planes_A": 3.361}, "largest_force_eV_per_A": 0.014, "structure_from_learned_potential": {"cell_A": [[-1.618, -14.015, 0.0], [11.328, -8.409, 0.0], [0.0, 0.0, 29.817]], "symbols": ["Mo", "S", "Se", "Mo", "S", "Se", "Mo", "S", "Se", "Mo", "S", "Se", "Mo", "S", "Se", "Mo", "S", "Se", "Mo", "S", "Se", "Mo", "S", "Se", "Mo", "S", "Se", "Mo", "S", "Se", "Mo", "S", "Se", "Mo", "S", "Se", "Mo", "S", "Se", "Mo", "S", "Se", "Mo", "S", "Se", "Mo", "S", "Se", "Mo", "S", "Se", "Mo", "S", "Se", "Mo", "S", "Se", "Se", "Se", "Se", "Se", "Se", "Se", "Se", "Se", "Se", "Se", "Se", "Se", "Se", "Se", "Se", "Se", "Ti", "Ti", "Ti", "Ti", "Ti", "Ti", "Ti", "Ti", "Ti", "Ti", "Ti", "Ti", "Ti", "Ti", "Ti", "Ti", "Se", "Se", "Se", "Se", "Se", "Se", "Se", "Se", "Se", "Se", "Se", "Se", "Se", "Se", "Se", "Se", "Se", "Se", "Se", "Se", "Se", "Se", "Se", "Se", "Se", "Se", "Se", "Se", "Se", "Se", "Se", "Se", "Ti", "Ti", "Ti", "Ti", "Ti", "Ti", "Ti", "Ti", "Ti", "Ti", "Ti", "Ti", "Ti", "Ti", "Ti", "Ti", "Se", "Se", "Se", "Se", "Se", "Se", "Se", "Se", "Se", "Se", "Se", "Se", "Se", "Se", "Se", "Se"], "positions_A": [[12.947, -32.298, 21.132], [12.952, -30.429, 19.599], [12.95, -30.431, 22.813], [11.332, -29.499, 21.131], [11.325, -27.625, 19.608], [11.33, -27.63, 22.814], [9.709, -26.693, 21.134], [9.717, -24.821, 19.604], [9.713, -24.824, 22.814], [17.805, -35.108, 21.134], [17.806, -33.242, 19.607], [17.806, -33.236, 22.814], [16.189, -32.3, 21.134], [16.193, -30.433, 19.602], [16.188, -30.431, 22.814], [14.569, -29.499, 21.131], [14.566, -27.633, 19.601], [14.569, -27.63, 22.814], [12.949, -26.699, 21.133], [12.954, -24.829, 19.613], [12.951, -24.826, 22.813], [11.332, -23.89, 21.132], [11.334, -22.023, 19.599], [11.332, -22.022, 22.814], [9.712, -21.093, 21.131], [9.71, -19.222, 19.613], [9.713, -19.221, 22.814], [19.423, -32.3, 21.131], [19.421, -30.432, 19.599], [19.422, -30.432, 22.813], [17.806, -29.497, 21.13], [17.803, -27.622, 19.603], [17.803, -27.629, 22.814], [16.184, -26.694, 21.13], [16.189, -24.827, 19.599], [16.187, -24.826, 22.813], [14.572, -23.891, 21.131], [14.568, -22.021, 19.6], [14.567, -22.023, 22.814], [12.95, -21.089, 21.13], [12.949, -19.22, 19.6], [12.95, -19.221, 22.814], [11.333, -18.287, 21.132], [11.334, -16.42, 19.604], [11.333, -16.418, 22.815], [9.717, -15.481, 21.134], [9.714, -13.613, 19.6], [9.713, -13.614, 22.817], [19.421, -26.693, 21.134], [19.431, -24.822, 19.609], [19.423, -24.824, 22.815], [17.804, -23.892, 21.132], [17.802, -22.022, 19.604], [17.804, -22.024, 22.815], [16.184, -21.09, 21.132], [16.188, -19.216, 19.614], [16.186, -19.219, 22.813], [7.273, -16.814, 16.168], [4.452, -14.708, 16.175], [1.617, -12.605, 16.18], [-1.211, -10.498, 16.162], [7.688, -13.303, 16.174], [4.854, -11.208, 16.16], [2.019, -9.099, 16.174], [-0.813, -6.998, 16.175], [8.09, -9.793, 16.169], [5.251, -7.699, 16.173], [2.433, -5.601, 16.168], [-0.406, -3.499, 16.172], [8.499, -6.304, 16.172], [5.666, -4.19, 16.173], [2.825, -2.09, 16.162], [-0.004, 0.005, 16.174], [8.516, -15.201, 14.649], [5.684, -13.1, 14.642], [2.846, -10.995, 14.646], [0.021, -8.891, 14.64], [8.919, -11.698, 14.647], [6.089, -9.593, 14.644], [3.256, -7.493, 14.637], [0.422, -5.389, 14.647], [9.325, -8.191, 14.636], [6.492, -6.09, 14.653], [3.661, -3.989, 14.645], [0.825, -1.885, 14.639], [8.109, -18.704, 14.644], [5.276, -16.602, 14.635], [2.448, -14.496, 14.647], [-0.385, -12.401, 14.649], [6.474, -14.941, 13.11], [3.638, -12.841, 13.112], [0.808, -10.74, 13.112], [9.303, -17.043, 13.112], [6.878, -11.438, 13.112], [4.044, -9.338, 13.111], [1.211, -7.233, 13.11], [9.708, -13.541, 13.114], [7.279, -7.932, 13.112], [4.452, -5.831, 13.112], [1.616, -3.732, 13.112], [10.113, -10.039, 13.109], [6.067, -18.449, 13.112], [3.234, -16.343, 13.111], [0.404, -14.239, 13.112], [8.902, -20.548, 13.111], [7.282, -16.818, 10.062], [4.45, -14.716, 10.062], [1.618, -12.614, 10.062], [-1.214, -10.511, 10.062], [7.687, -13.314, 10.062], [4.855, -11.212, 10.062], [2.023, -9.11, 10.062], [-0.809, -7.008, 10.062], [8.092, -9.811, 10.062], [5.26, -7.708, 10.062], [2.428, -5.606, 10.062], [-0.405, -3.504, 10.062], [8.496, -6.307, 10.062], [5.664, -4.204, 10.062], [2.832, -2.102, 10.062], [0.0, 0.0, 10.062], [8.496, -15.183, 8.529], [5.664, -13.081, 8.529], [2.832, -10.978, 8.529], [0.0, -8.876, 8.529], [8.901, -11.679, 8.529], [6.069, -9.577, 8.529], [3.237, -7.475, 8.529], [0.405, -5.372, 8.529], [9.305, -8.176, 8.529], [6.473, -6.073, 8.529], [3.641, -3.971, 8.529], [0.809, -1.869, 8.529], [8.092, -18.687, 8.529], [5.26, -16.585, 8.529], [2.428, -14.482, 8.529], [-0.405, -12.38, 8.529], [6.473, -14.95, 7.0], [3.641, -12.847, 7.0], [0.809, -10.745, 7.0], [9.305, -17.052, 7.0], [6.878, -11.446, 7.0], [4.046, -9.343, 7.0], [1.214, -7.241, 7.0], [9.71, -13.548, 7.0], [7.282, -7.942, 7.0], [4.45, -5.84, 7.0], [1.618, -3.737, 7.0], [10.115, -10.044, 7.0], [6.069, -18.453, 7.0], [3.237, -16.351, 7.0], [0.405, -14.249, 7.0], [8.901, -20.556, 7.0]]}, "structure_after_dft": {"cell_A": [[-1.618, -14.015, 0.0], [11.328, -8.409, 0.0], [0.0, 0.0, 29.817]], "symbols": ["Mo", "S", "Se", "Mo", "S", "Se", "Mo", "S", "Se", "Mo", "S", "Se", "Mo", "S", "Se", "Mo", "S", "Se", "Mo", "S", "Se", "Mo", "S", "Se", "Mo", "S", "Se", "Mo", "S", "Se", "Mo", "S", "Se", "Mo", "S", "Se", "Mo", "S", "Se", "Mo", "S", "Se", "Mo", "S", "Se", "Mo", "S", "Se", "Mo", "S", "Se", "Mo", "S", "Se", "Mo", "S", "Se", "Se", "Se", "Se", "Se", "Se", "Se", "Se", "Se", "Se", "Se", "Se", "Se", "Se", "Se", "Se", "Se", "Ti", "Ti", "Ti", "Ti", "Ti", "Ti", "Ti", "Ti", "Ti", "Ti", "Ti", "Ti", "Ti", "Ti", "Ti", "Ti", "Se", "Se", "Se", "Se", "Se", "Se", "Se", "Se", "Se", "Se", "Se", "Se", "Se", "Se", "Se", "Se", "Se", "Se", "Se", "Se", "Se", "Se", "Se", "Se", "Se", "Se", "Se", "Se", "Se", "Se", "Se", "Se", "Ti", "Ti", "Ti", "Ti", "Ti", "Ti", "Ti", "Ti", "Ti", "Ti", "Ti", "Ti", "Ti", "Ti", "Ti", "Ti", "Se", "Se", "Se", "Se", "Se", "Se", "Se", "Se", "Se", "Se", "Se", "Se", "Se", "Se", "Se", "Se"], "positions_A": [[12.948, -32.297, 21.085], [12.953, -30.429, 19.557], [12.951, -30.43, 22.774], [11.333, -29.496, 21.083], [11.324, -27.623, 19.567], [11.328, -27.628, 22.777], [9.711, -26.689, 21.086], [9.717, -24.818, 19.562], [9.714, -24.821, 22.776], [17.803, -35.108, 21.085], [17.804, -33.244, 19.565], [17.807, -33.238, 22.776], [16.191, -32.3, 21.088], [16.196, -30.433, 19.561], [16.191, -30.43, 22.776], [14.572, -29.5, 21.084], [14.564, -27.635, 19.561], [14.568, -27.632, 22.776], [12.949, -26.697, 21.088], [12.957, -24.83, 19.573], [12.954, -24.826, 22.778], [11.336, -23.89, 21.086], [11.335, -22.024, 19.558], [11.334, -22.022, 22.775], [9.713, -21.092, 21.085], [9.707, -19.224, 19.573], [9.712, -19.222, 22.778], [19.422, -32.3, 21.083], [19.421, -30.431, 19.557], [19.422, -30.432, 22.774], [17.807, -29.493, 21.084], [17.802, -27.62, 19.562], [17.803, -27.625, 22.776], [16.183, -26.694, 21.084], [16.188, -24.827, 19.557], [16.188, -24.826, 22.774], [14.572, -23.89, 21.085], [14.568, -22.019, 19.558], [14.568, -22.021, 22.775], [12.95, -21.087, 21.083], [12.948, -19.22, 19.558], [12.95, -19.22, 22.775], [11.331, -18.288, 21.086], [11.336, -16.422, 19.561], [11.335, -16.418, 22.775], [9.72, -15.481, 21.085], [9.714, -13.613, 19.556], [9.714, -13.613, 22.775], [19.423, -26.691, 21.089], [19.433, -24.822, 19.567], [19.427, -24.822, 22.777], [17.806, -23.892, 21.083], [17.799, -22.024, 19.562], [17.803, -22.024, 22.776], [16.185, -21.086, 21.086], [16.188, -19.213, 19.574], [16.186, -19.217, 22.778], [7.275, -16.822, 16.198], [4.457, -14.717, 16.206], [1.622, -12.615, 16.212], [-1.203, -10.506, 16.19], [7.696, -13.313, 16.206], [4.858, -11.22, 16.188], [2.024, -9.109, 16.206], [-0.809, -7.004, 16.206], [8.097, -9.8, 16.199], [5.254, -7.707, 16.206], [2.44, -5.613, 16.197], [-0.404, -3.51, 16.204], [8.503, -6.317, 16.205], [5.673, -4.198, 16.206], [2.828, -2.097, 16.19], [0.002, -0.003, 16.206], [8.499, -15.184, 14.676], [5.67, -13.085, 14.67], [2.83, -10.979, 14.674], [0.005, -8.873, 14.668], [8.903, -11.68, 14.674], [6.072, -9.576, 14.678], [3.241, -7.478, 14.663], [0.408, -5.373, 14.675], [9.31, -8.175, 14.662], [6.476, -6.074, 14.68], [3.645, -3.972, 14.678], [0.809, -1.87, 14.67], [8.094, -18.688, 14.679], [5.26, -16.585, 14.662], [2.433, -14.48, 14.674], [-0.4, -12.384, 14.676], [6.479, -14.949, 13.142], [3.643, -12.849, 13.145], [0.814, -10.747, 13.145], [9.306, -17.051, 13.146], [6.883, -11.445, 13.146], [4.05, -9.346, 13.144], [1.216, -7.24, 13.142], [9.713, -13.548, 13.146], [7.282, -7.94, 13.145], [4.458, -5.838, 13.146], [1.622, -3.74, 13.146], [10.118, -10.047, 13.142], [6.072, -18.458, 13.146], [3.238, -16.35, 13.144], [0.408, -14.247, 13.145], [8.906, -20.554, 13.144], [7.282, -16.818, 10.079], [4.45, -14.716, 10.079], [1.618, -12.614, 10.079], [-1.214, -10.511, 10.079], [7.687, -13.314, 10.079], [4.855, -11.212, 10.079], [2.023, -9.11, 10.079], [-0.809, -7.008, 10.079], [8.092, -9.811, 10.079], [5.26, -7.708, 10.079], [2.428, -5.606, 10.079], [-0.405, -3.504, 10.079], [8.496, -6.307, 10.079], [5.664, -4.204, 10.079], [2.832, -2.102, 10.079], [0.0, 0.0, 10.079], [8.496, -15.183, 8.554], [5.664, -13.081, 8.554], [2.832, -10.978, 8.554], [0.0, -8.876, 8.554], [8.901, -11.679, 8.554], [6.069, -9.577, 8.554], [3.237, -7.475, 8.554], [0.405, -5.372, 8.554], [9.305, -8.176, 8.554], [6.473, -6.073, 8.554], [3.641, -3.971, 8.554], [0.809, -1.869, 8.554], [8.092, -18.687, 8.554], [5.26, -16.585, 8.554], [2.428, -14.482, 8.554], [-0.405, -12.38, 8.554], [6.473, -14.95, 7.022], [3.641, -12.847, 7.022], [0.809, -10.745, 7.022], [9.305, -17.052, 7.022], [6.878, -11.446, 7.022], [4.046, -9.343, 7.022], [1.214, -7.241, 7.022], [9.71, -13.548, 7.022], [7.282, -7.942, 7.022], [4.45, -5.84, 7.022], [1.618, -3.737, 7.022], [10.115, -10.044, 7.022], [6.069, -18.453, 7.022], [3.237, -16.351, 7.022], [0.405, -14.249, 7.022], [8.901, -20.556, 7.022]]}}], "notes_on_the_results": {"notes": ["the sheet is polar, so its ionisation energy and affinity are those of the side that faces the contact; on the free sheet's far side the vacuum level differs from that side's by −0.74 eV, in r²SCAN"]}, "run_times": ["starting structure from the learned potential PET-MAD, 2 runs (126 to 153 atoms): 40 to 48 s each on 16 vCPUs (AMD EPYC).", "r²SCAN+rVV10 relaxation in our DFT code, 2 runs (126 to 153 atoms): 1,797 to 2,068 s each on 60 vCPUs (AMD EPYC).", "r²SCAN+rVV10 single point in our DFT code, 2 runs (126 to 153 atoms): 441 to 473 s each on 60 vCPUs (AMD EPYC).", "r²SCAN+rVV10 single points on the whole and its two parts in our DFT code, 2 runs (126 to 153 atoms): 326 to 528 s each on 60 vCPUs (AMD EPYC)."]}